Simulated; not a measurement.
{"fragment": "SiH2I2", "formula": "SiH2I2", "covered_by": "CH3*, 12 in the cell, or 7.8 a nm²", "face": "NbSi₂(10-12)", "about": "Part of a network of reactions for the thermal atomic layer deposition of NbSi2 on itself. The slab was cut from the crystal at rev-vdW-DF2's lattice (a = 4.810, c = 6.607 Å), and is 7.6 Å thick, with its lowest 52% of atoms held and Si outermost. In rev-vdW-DF2 it had the lowest surface energy, by only 1 to 3%, of 24 endings of 6 low-index faces that aren't polar, each in its smallest cell, at chemical potentials midway between those of the film's equilibria with its two neighbouring solids. In rev-vdW-DF2's tests of this slab with Cl, CO and an adatom, a finer k-mesh than the energies' moved an energy of adsorption by up to 0.006 eV (0.5%), a wider cell (where the site was the same) by 0.01 eV (1.0%), and more held layers by 0.03 eV (2.5%), where the percentages are of those energies' mean size.", "method": "Plane-wave PAW DFT in our DFT code. rev-vdW-DF2 made the structures and vibrations, from starts that learned potentials proposed, and r²SCAN+rVV10, optB88-vdW and RPBE are single points on those structures. optB88-vdW is close kin to rev-vdW-DF2, so their agreement shows little. RPBE has no dispersion, so it binds large fragments too weakly, to the slab and to each other. A star marks what is adsorbed. Energies are electronic, with no zero-point energy unless they say so. PET-MAD ran with D3 dispersion. The slab is Nb27Si60, with its lowest 45 atoms held, in a cell of 1.53 nm² by 27.5 Å, with a dipole correction. Its k-mesh is 2×2 shifted for structures and 3×3 shifted for energies, which are extrapolated from a Gaussian smearing of 0.2 eV. Each energy had a search for lower electronic states. rev-vdW-DF2's also tested for a magnet, and the other methods have spin only where it found one. In a bond or a structure the slab's atoms are marked (s) and the layer's (l), and z is from the slab's highest atom under the layer alone. Atoms count as bonded within 1.22 times the sum of their covalent radii plus 0.1 Å, and hollows of different stacking aren't told apart. Wavenumbers are with the slab held still, so by the reduced mass the stretch of a bond to one of its atoms is too low, by up to about half where that atom is much the lighter. The layer is held still too, so the stretch of a heavy atom's bond to one of its light atoms can be several times too low. The layer's copies are spectators, and whatever the equation names is added to them. Every structure has that same count, which stay whole on the slab but are arranged anew, and its energy is taken against the layer alone, as its own search arranged it, which needn't be the lowest way. What is added can squeeze the spectators into the rest of a small cell, which can cost more than on a wide face at this coverage. Only a metal atom that is added, bare or in a complex, may bond to spectators, and not if one of its ligands is their like. Any other bond to one counts as another species, and so as another step. Whether such a layer would form, or last at a process's temperature, isn't tested here.", "the_layer_alone_in_rev-vdW-DF2": {"copies_by_their_bonds": {"C to 1 Si": 6, "C to 1 Nb and 1 Si; H to 1 Nb": 5, "C to 1 Nb": 1}, "it_rebuilds_the_face": "It moves atoms of the slab by up to about 1.5 Å."}, "known_errors": ["Against 9 binding energies of H, O and small molecules on Ru, Rh and Ir, derived from measurements, the mean absolute error was 0.33 eV (29% of the mean size) in rev-vdW-DF2, 0.49 (43%) in r²SCAN+rVV10, 0.33 (29%) in optB88-vdW and 0.29 (25%) in RPBE. In rev-vdW-DF2, all of them were too strong. RPBE's error is mostly that of NH₃ and two alkanes, which it binds too weakly or not at all. In rev-vdW-DF2, 7 differences between them of over 0.2 eV (0.61 on average) were 25% off, and 100% had the right sign. So rev-vdW-DF2 missed our pass mark (0.2 eV and 25%, with differences under 50% off and 85% right in sign). Trends between faces are barely tested. No measured case had a halogen, a precursor or a large ligand, or was on Mo or a compound.", "That check is of clean faces. Among spectators only two values were checked, water's binding among O on Ru and CO's barrier to burning among O on Rh (with 0.44 of a layer, against the measured 0.5), and the mean absolute error was 0.18 eV (20% of the mean size) in rev-vdW-DF2, 0.33 (37%) in r²SCAN+rVV10, 0.18 (21%) in optB88-vdW and 0.27 (30%) in RPBE. These are too few for a pass.", "A lower arrangement may exist. A fragment that is no step's reactant has seldom had such a start.", "Of 161 random states and tops on covered faces, a search twice as long from another seed found one lower by over 0.1 eV for 29 (18%), by 1.12 eV at most, and only a higher one for 25. It found one for 1 of the 2 that had none.", "In 14 random cases with no spin in the narrower cells, VASP's r²SCAN+rVV10 gave the saddles' heights over their two ends within 0.008 eV of this program's on average (1.0% of their mean size), and 0.04 eV at worst."], "search": "The learned potential PET-MAD relaxed 112 starts, and then 64 changes to the lowest. The starts brought the free molecule down onto the layer or into a hole in it, or took its poses from the clean face, so a lower form may lie behind a barrier. Some were set aside, as two spectators came within bonding distance (9 starts); it broke up (8 starts); one of the slab's atoms left its site (5 starts). Another learned potential relaxed the lowest again. DFT relaxed 5 of the proposed structures.", "reaction": "SiH2I2(g) → SiH2I2*", "its_energy_eV": {"covered": {"rev-vdW-DF2": -0.39, "r²SCAN+rVV10": -0.38, "optB88-vdW": -0.57, "RPBE": 0.19, "range": "0.76 eV, 199% of their mean size (0.19 eV without RPBE)", "signs": "differ, but only by RPBE's"}, "clean": {"rev-vdW-DF2": -1.57, "r²SCAN+rVV10": -1.6, "optB88-vdW": -1.5, "RPBE": -0.36}}, "rise_from_the_clean_face_eV": {"rev-vdW-DF2": 1.18, "r²SCAN+rVV10": 1.22, "optB88-vdW": 0.93, "RPBE": 0.55, "range": "0.67 eV, 69% of their mean size (0.29 eV without RPBE)", "signs": "agree"}, "in_rev-vdW-DF2": {"bonded": "it lies clear of the slab", "bonded_on_the_clean_face": "I to 2 Nb and 1 Si; Si to 1 Si; I to 1 Nb", "bonds_to_the_slab_Å": "none, and the nearest contact is 3.25 Å", "own_bonds_Å": {"I1–Si2": 2.45, "Si2–H3": 1.49, "Si2–H4": 1.49, "Si2–I5": 2.46}, "bader_charge_e": 0.02, "bader_charges_e": {"I1": -0.5, "Si2": 2.27, "H3": -0.62, "H4": -0.62, "I5": -0.5}, "work_function_eV": {"the_layer_alone": 3.68, "with_it": 3.77}, "wavenumbers_cm-1": "10 12 18 28 29 79 88 311 374 500 644 761 899 2151 2188", "to_the_nearest_spectators_Å": ["Si2–H(l) 3.12", "I5–H(l) 3.14", "I1–H(l) 3.20"], "structure_Å": "I1 0.00 0.00 4.29; Si2 -0.26 -2.32 3.55; H3 -0.34 -2.33 2.06; H4 -1.49 -2.89 4.17; I5 1.65 -3.71 4.22; H(l) -1.39 -4.22 1.34; H(l) 1.32 -5.22 1.48; H(l) -0.52 0.19 1.14"}, "notes": ["SiH2I2* is bound differently on the clean face (I to 2 Nb and 1 Si; Si to 1 Si; I to 1 Nb), so the two faces' values are of unlike states."], "doubts": ["Some of these results are doubtful; see the notes after them."], "notes_on_the_results": {"doubts": ["SiH2I2*, with the layer, moves an atom of the slab by about 1.44 Å, so it doesn't simply lie on the face as that was cut.", "In rev-vdW-DF2 1 of 5 starts of SiH2I2* didn't stay as they were. The lowest of those became SiH2I* + I*, 0.80 eV above the given state, which may be short-lived.", "On PET-MAD 14 of 112 starts of SiH2I2* broke up, so it may split where it reaches the slab, as most of those starts put it in a ready hole in the layer. Its state is only the lowest that stayed whole.", "In rev-vdW-DF2 3 of 5 starts of SiH2I2* on the clean face didn't stay as they were. The lowest of those became SiHI* + H* + I*, 0.62 eV below the given state, which may be short-lived.", "On PET-MAD 29 of 112 starts of SiH2I2* on the clean face broke up, so it may split as it lands. Its state is only the lowest that stayed whole."]}, "run_times": ["a search for a fragment's layers with the learned potential PET-MAD (167 atoms): 6,294 s on 16 vCPUs (AMD EPYC).", "anneals by molecular dynamics, and relaxations with a learned potential, and not DFT (135 atoms): 96 s on one shared H100.", "relaxations with a learned potential, and not DFT, 2 runs (135 to 140 atoms): 2 s each on one shared H100.", "rev-vdW-DF2 relaxation of a slab in our DFT code, 9 runs (135 to 140 atoms): 137 to 614 s each on 16 vCPUs (AMD EPYC, Intel Xeon).", "rev-vdW-DF2 single point on a slab in our DFT code, with a search for lower electronic states, 6 runs (135 to 140 atoms): 36 to 486 s each on 16 vCPUs (AMD EPYC, Intel Xeon).", "a search for a fragment's poses with the learned potential PET-MAD (92 atoms): 843 s on 16 vCPUs (AMD EPYC).", "a search for a fragment's poses among spectators with the learned potential PET-MAD (140 atoms): 1,716 s on 16 vCPUs (AMD EPYC).", "r²SCAN+rVV10 single point on a slab in our DFT code, with a search for lower electronic states, 4 runs (135 to 140 atoms): 166 to 286 s each on 16 vCPUs (AMD EPYC).", "optB88-vdW single point on a slab in our DFT code, with a search for lower electronic states, 4 runs (135 to 140 atoms): 52 to 78 s each on 16 vCPUs (AMD EPYC).", "RPBE single point on a slab in our DFT code, with a search for lower electronic states, 4 runs (135 to 140 atoms): 43 to 139 s each on 16 vCPUs (AMD EPYC, Intel Xeon).", "rev-vdW-DF2 force constants of an adsorbate by finite differences in our DFT code (140 atoms): 549 s on 16 vCPUs (AMD EPYC).", "rev-vdW-DF2 relaxation with a molecule's height held in our DFT code, with the learned potential PET-MAD choosing the steps, 2 runs (140 atoms): 204 to 234 s each on 16 vCPUs (AMD EPYC, Intel Xeon)."]}